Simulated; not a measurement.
{"pair": "N–W", "atomic_numbers": [7, 74], "series": ["Short-range repulsion between N and another atom", "Short-range repulsion between W and another atom"], "about": "The energy of two neutral atoms as they're pushed together, over that of the separate atoms in the same method. It sets how an ion scatters and slows in plasma etching, sputtering and implantation. Each value is that of the lowest electronic state found with the nuclei at rest. A real collision can be too fast to stay in that state, and can eject electrons, and in a solid the neighbours change the last few eV.", "method": "All-electron calculations in PySCF, spin-unrestricted, with scalar relativity (spin-free X2C), Gaussian nuclei, density fitting and no spin–orbit coupling. The basis is Dyall's uncontracted all-electron triple-zeta one, to which we added even-tempered diffuse functions, and d and f functions in its gaps. It has no counterpoise correction. Of the functionals, r²SCAN is the main one, and only ωB97M-V has a term for dispersion.", "search": "At each distance r²SCAN searched the spins and the numbers of filled σ, π, δ and φ orbitals, in the like double-zeta basis, with real orbitals and the symmetry C2v. It moved one electron at a time, tried the neighbouring distances' configurations and orbitals, and tried opposite spins on the two atoms. The other methods ranked up to twelve of its configurations within 2 eV of its lowest, in that basis. Its own lowest few and each of theirs were then run in the triple-zeta basis, where each method gives its lowest. They all start from r²SCAN's orbitals, so they can miss a state that it puts higher or lacks, as where Hartree–Fock would part the two spins further, or slide into another of the same symmetry. No solution's stability was tested, so one may be a saddle point, and too high. For each free atom, up to eight within 2 eV were run in every method. A d-block atom was also run from every high-spin filling of its s and d orbitals, and of their hybrids. Under about 100 eV, Hartree–Fock then made a like search of its own for the pair, and gives the lower of its two results. MP2 and CCSD(T) weren't run on that search's states.", "correlated_methods": "CCSD(T) is unrestricted MP2 in the triple-zeta basis, plus the difference between CCSD(T) and MP2 in the double-zeta one, without its highest empty orbitals. For the pair it's the lowest over the configurations that are lowest in r²SCAN, ωB97M-V or MP2. A run with an amplitude over 0.6 has broken down, and isn't counted, for the pair or for an atom. CCSD(T) also needs the same Hartree–Fock determinant in both bases. So under 100 eV it isn't given where a jump in the difference between their MP2 correlation energies suggests otherwise, as at about 0.2% of points. MP2 and CCSD(T) correlate the outer 33 of the 81 electrons, and are given only at distances where a gap still lies between those and the rest. In MP2 tests of four heavy pairs that freeze shallow shells, that raised the repulsion by up to 4% at 20 to 110 eV, and by up to 16% at a few eV.", "formulas": "ZBL, Kr–C and Molière aren't calculations of this pair. They're the general screened Coulomb formulas that simulators of sputtering and implantation use, with the last two on Firsov's screening length, as in SDTrimSP's manual (Mutzke et al., report IPP 2019-02).", "numerical_checks": "A sample of 89 pairs was searched again, about twice as widely. Atoms with open d shells are the hardest to search, and there is one such atom in 39 of those pairs, and two in 14. Of the sample's 1845 distances, the second search was over 0.05 eV lower at 5 (at worst by 0.08 eV, for Mg–La at 2.2 Å, or 4% of its energy of 2.11 eV), and the first at 4 (at worst by 0.12 eV, for Br–Zr at 2 Å, or 7.1% of its energy of -1.67 eV). At 24 test geometries of 12 pairs, a much finer grid, exact integrals on the same density, and dropping fewer nearly dependent functions each moved r²SCAN's repulsion by at most 0.004 eV, and at most 0.7%.", "lab_check": "This sort of pair hasn't been checked against measurements, which we have only for pairs of noble gases. Pairs of noble gases missed our check against 26 curves of 14 pairs, which were fitted to the scattering of fast beams between 1954 and 1974, and mostly come from one review (Leonas, Sov. Phys. Usp. 15, 266 (1973)). At the middles of those curves, from 0.4 to 78 eV, r²SCAN's closest approach is off by a mean 5.4% (the mark was 5%, the signed mean is +3.7% and the worst 13%), CCSD(T)'s by 5.4% and the ZBL formula's by 9.7%. In its changes between pairs, of a mean 0.61 Å, r²SCAN is off by 21% (the mark was a third), with the right sign in 219 of the 222 over 0.1 Å.", "doubts": ["All the methods lack spin–orbit coupling, which is strong in W. In rough tests of six pairs with W, Pt, Pb or Bi (smeared r²SCAN without spin, in the double-zeta basis), it raised the repulsion by 8 to 48% at 2 to 5 eV, and moved it by up to 5% near 35 eV, and by at most 0.6% over 200 eV. So the last few eV are probably too low, and the free atom's spin needn't be the real one's.", "Some of these results are doubtful; see the notes after them."], "free_atoms_in_r²SCAN": {"N": {"spin": 3, "highest_filled_level_eV": -8.89}, "W": {"spin": 6, "highest_filled_level_eV": -4.3}}, "energies_eV": [{"distance_Å": 0.2, "r²SCAN": 8167.0, "LDA": 8160.2, "PBE0": 8165.3, "ωB97M-V": 8166.0, "Hartree–Fock": 8163.8, "MP2": 8162.5, "CCSD(T)": 8162.7, "ZBL": 9208.2, "Kr–C": 8644.4, "Molière": 8430.1}, {"distance_Å": 0.25, "r²SCAN": 4985.6, "LDA": 4978.9, "PBE0": 4984.7, "ωB97M-V": 4985.8, "Hartree–Fock": 4985.1, "MP2": 4983.2, "CCSD(T)": 4983.6, "ZBL": 5674.6, "Kr–C": 5331.7, "Molière": 5334.3}, {"distance_Å": 0.3, "r²SCAN": 3244.0, "LDA": 3237.4, "PBE0": 3243.7, "ωB97M-V": 3245.1, "Hartree–Fock": 3247.0, "MP2": 3243.0, "CCSD(T)": 3244.0, "ZBL": 3701.6, "Kr–C": 3481.1, "Molière": 3606.2}, {"distance_Å": 0.35, "r²SCAN": 2176.5, "LDA": 2170.4, "PBE0": 2176.4, "ωB97M-V": 2177.5, "Hartree–Fock": 2180.9, "MP2": 2174.3, "CCSD(T)": 2176.1, "ZBL": 2518.7, "Kr–C": 2366.9, "Molière": 2551.5}, {"distance_Å": 0.4, "r²SCAN": 1498.8, "LDA": 1493.3, "PBE0": 1498.8, "ωB97M-V": 1499.5, "Hartree–Fock": 1503.1, "MP2": 1495.8, "CCSD(T)": 1497.6, "ZBL": 1771.3, "Kr–C": 1659.8, "Molière": 1864.0}, {"distance_Å": 0.45, "r²SCAN": 1061.9, "LDA": 1056.8, "PBE0": 1061.8, "ωB97M-V": 1062.4, "Hartree–Fock": 1066.2, "MP2": 1058.9, "CCSD(T)": 1060.6, "ZBL": 1279.2, "Kr–C": 1193.3, "Molière": 1393.5}, {"distance_Å": 0.5, "r²SCAN": 771.1, "LDA": 766.1, "PBE0": 771.0, "ωB97M-V": 771.4, "Hartree–Fock": 775.6, "MP2": 768.3, "CCSD(T)": 769.9, "ZBL": 944.2, "Kr–C": 875.7, "Molière": 1059.7}, {"distance_Å": 0.6, "r²SCAN": 424.3, "LDA": 419.7, "PBE0": 424.1, "ωB97M-V": 424.4, "Hartree–Fock": 429.2, "MP2": 422.2, "CCSD(T)": 423.6, "ZBL": 541.6, "Kr–C": 495.6, "Molière": 635.4}, {"distance_Å": 0.7, "r²SCAN": 238.4, "LDA": 234.5, "PBE0": 238.3, "ωB97M-V": 238.5, "Hartree–Fock": 243.2, "MP2": 236.9, "CCSD(T)": 237.9, "ZBL": 327.3, "Kr–C": 295.4, "Molière": 393.7}, {"distance_Å": 0.8, "r²SCAN": 134.1, "LDA": 130.8, "PBE0": 134.0, "ωB97M-V": 134.0, "Hartree–Fock": 138.4, "MP2": 132.6, "CCSD(T)": 133.8, "ZBL": 205.6, "Kr–C": 183.1, "Molière": 249.5}, {"distance_Å": 0.9, "r²SCAN": 74.59, "LDA": 71.67, "PBE0": 74.27, "ωB97M-V": 74.23, "Hartree–Fock": 78.44, "MP2": 73.26, "CCSD(T)": 74.18, "ZBL": 133.0, "Kr–C": 116.9, "Molière": 160.7}, {"distance_Å": 1.0, "r²SCAN": 40.34, "LDA": 37.73, "PBE0": 40.07, "ωB97M-V": 40.01, "Hartree–Fock": 44.21, "MP2": 39.31, "CCSD(T)": 40.14, "ZBL": 88.19, "Kr–C": 76.28, "Molière": 104.9}, {"distance_Å": 1.1, "r²SCAN": 20.26, "LDA": 17.83, "PBE0": 20.04, "ωB97M-V": 19.99, "Hartree–Fock": 24.33, "MP2": 19.43, "CCSD(T)": 20.21, "ZBL": 59.68, "Kr–C": 50.66, "Molière": 69.13}, {"distance_Å": 1.2, "r²SCAN": 8.245, "LDA": 5.937, "PBE0": 8.094, "ωB97M-V": 8.052, "Hartree–Fock": 12.62, "MP2": 7.515, "CCSD(T)": 8.293, "ZBL": 41.12, "Kr–C": 34.09, "Molière": 45.95}, {"distance_Å": 1.3, "r²SCAN": 1.082, "LDA": -1.144, "PBE0": 0.999, "ωB97M-V": 0.972, "Hartree–Fock": 5.747, "MP2": 0.35, "CCSD(T)": 1.159, "ZBL": 28.8, "Kr–C": 23.18, "Molière": 30.75}, {"distance_Å": 1.4, "r²SCAN": -3.019, "LDA": -5.176, "PBE0": -3.037, "ωB97M-V": -3.044, "Hartree–Fock": 1.89, "MP2": -3.793, "CCSD(T)": -2.96, "ZBL": 20.46, "Kr–C": 15.9, "Molière": 20.71}, {"distance_Å": 1.5, "r²SCAN": -5.138, "LDA": -7.237, "PBE0": -5.096, "ωB97M-V": -5.077, "Hartree–Fock": -0.062, "MP2": -5.868, "CCSD(T)": -5.122, "ZBL": 14.74, "Kr–C": 10.98, "Molière": 14.01}], "closest_approach": {"about": "The turning point of a head-on collision with that energy in the centre-of-mass frame, by interpolating each method's energies.", "values": [{"energy_eV": 1, "distance_Å": {"r²SCAN": 1.302, "LDA": 1.263, "PBE0": 1.3, "ωB97M-V": 1.299, "Hartree–Fock": 1.428, "MP2": 1.288, "CCSD(T)": 1.303, "ZBL": 2.48, "Kr–C": 2.177, "Molière": 2.202}, "formulas'_errors_in_%_of_r²SCAN's_distance": {"ZBL": 90.5, "Kr–C": 67.2, "Molière": 69.2}, "of_the_methods_but_Hartree–Fock": {"spread_in_%_of_r²SCAN's_distance": 3.0, "against_ZBL": "all stop the atoms closer together"}}, {"energy_eV": 3, "distance_Å": {"r²SCAN": 1.267, "LDA": 1.235, "PBE0": 1.266, "ωB97M-V": 1.265, "Hartree–Fock": 1.367, "MP2": 1.256, "CCSD(T)": 1.269, "ZBL": 2.045, "Kr–C": 1.861, "Molière": 1.905}, "formulas'_errors_in_%_of_r²SCAN's_distance": {"ZBL": 61.4, "Kr–C": 46.8, "Molière": 50.3}, "of_the_methods_but_Hartree–Fock": {"spread_in_%_of_r²SCAN's_distance": 2.6, "against_ZBL": "all stop the atoms closer together"}}, {"energy_eV": 10, "distance_Å": {"r²SCAN": 1.182, "LDA": 1.16, "PBE0": 1.18, "ωB97M-V": 1.18, "Hartree–Fock": 1.232, "MP2": 1.174, "CCSD(T)": 1.182, "ZBL": 1.624, "Kr–C": 1.525, "Molière": 1.587}, "formulas'_errors_in_%_of_r²SCAN's_distance": {"ZBL": 37.4, "Kr–C": 29.1, "Molière": 34.3}, "of_the_methods_but_Hartree–Fock": {"spread_in_%_of_r²SCAN's_distance": 1.9, "against_ZBL": "all stop the atoms closer together"}}, {"energy_eV": 30, "distance_Å": {"r²SCAN": 1.045, "LDA": 1.033, "PBE0": 1.044, "ωB97M-V": 1.043, "Hartree–Fock": 1.066, "MP2": 1.04, "CCSD(T)": 1.044, "ZBL": 1.288, "Kr–C": 1.233, "Molière": 1.306}, "formulas'_errors_in_%_of_r²SCAN's_distance": {"ZBL": 23.3, "Kr–C": 18.0, "Molière": 25.0}, "of_the_methods_but_Hartree–Fock": {"spread_in_%_of_r²SCAN's_distance": 1.2, "against_ZBL": "all stop the atoms closer together"}}, {"energy_eV": 100, "distance_Å": {"r²SCAN": 0.85, "LDA": 0.845, "PBE0": 0.85, "ωB97M-V": 0.85, "Hartree–Fock": 0.857, "MP2": 0.848, "CCSD(T)": 0.85, "ZBL": 0.969, "Kr–C": 0.936, "Molière": 1.011}, "formulas'_errors_in_%_of_r²SCAN's_distance": {"ZBL": 13.9, "Kr–C": 10.1, "Molière": 18.9}, "of_the_methods_but_Hartree–Fock": {"spread_in_%_of_r²SCAN's_distance": 0.6, "against_ZBL": "all stop the atoms closer together"}}, {"energy_eV": 300, "distance_Å": {"r²SCAN": 0.66, "LDA": 0.658, "PBE0": 0.66, "ωB97M-V": 0.66, "Hartree–Fock": 0.663, "MP2": 0.659, "CCSD(T)": 0.66, "ZBL": 0.718, "Kr–C": 0.697, "Molière": 0.759}, "formulas'_errors_in_%_of_r²SCAN's_distance": {"ZBL": 8.8, "Kr–C": 5.6, "Molière": 15.0}, "of_the_methods_but_Hartree–Fock": {"spread_in_%_of_r²SCAN's_distance": 0.4, "against_ZBL": "all stop the atoms closer together"}}, {"energy_eV": 1000, "distance_Å": {"r²SCAN": 0.4591, "LDA": 0.4584, "PBE0": 0.4591, "ωB97M-V": 0.4592, "Hartree–Fock": 0.4598, "MP2": 0.4587, "CCSD(T)": 0.4589, "ZBL": 0.4903, "Kr–C": 0.4782, "Molière": 0.511}, "formulas'_errors_in_%_of_r²SCAN's_distance": {"ZBL": 6.8, "Kr–C": 4.1, "Molière": 11.3}, "of_the_methods_but_Hartree–Fock": {"spread_in_%_of_r²SCAN's_distance": 0.2, "against_ZBL": "all stop the atoms closer together"}}, {"energy_eV": 3000, "distance_Å": {"r²SCAN": 0.3095, "LDA": 0.3093, "PBE0": 0.3095, "ωB97M-V": 0.3096, "Hartree–Fock": 0.3097, "MP2": 0.3095, "CCSD(T)": 0.3095, "ZBL": 0.3267, "Kr–C": 0.3187, "Molière": 0.3259}, "formulas'_errors_in_%_of_r²SCAN's_distance": {"ZBL": 5.5, "Kr–C": 3.0, "Molière": 5.3}, "of_the_methods_but_Hartree–Fock": {"spread_in_%_of_r²SCAN's_distance": 0.1, "against_ZBL": "all stop the atoms closer together"}}]}, "momentum_transfer_cross_section": {"about": "The classical scattering integral of 1 − cos θ over the impact area, at that energy in the centre-of-mass frame, by our own quadrature. A calculated curve counts only where it's positive, so the pair's attraction is left out. The nuclear stopping is the energy that the moving atom loses to one at rest, integrated over the impact area, and so is that area times half its loss in a head-on collision. It's for the elements' mean masses, and leaves out electronic stopping.", "values": [{"energy_eV": 100, "area_Å²": {"r²SCAN": 2.63, "LDA": 2.6, "PBE0": 2.63, "ωB97M-V": 2.63, "Hartree–Fock": 2.68, "MP2": 2.62, "CCSD(T)": 2.63, "ZBL": 3.52, "Kr–C": 3.28, "Molière": 3.78}, "formulas'_errors_in_%_of_r²SCAN's_area": {"ZBL": 33.7, "Kr–C": 24.5, "Molière": 43.5}, "nuclear_stopping": {"N on W": {"energy_in_the_laboratory_eV": 108, "eV_Å²": {"r²SCAN": 37.3, "ZBL": 49.9}}, "W on N": {"energy_in_the_laboratory_eV": 1412, "eV_Å²": {"r²SCAN": 489.0, "ZBL": 655.0}}}}, {"energy_eV": 300, "area_Å²": {"r²SCAN": 1.66, "LDA": 1.65, "PBE0": 1.66, "ωB97M-V": 1.66, "Hartree–Fock": 1.67, "MP2": 1.65, "CCSD(T)": 1.66, "ZBL": 2.0, "Kr–C": 1.88, "Molière": 2.23}, "formulas'_errors_in_%_of_r²SCAN's_area": {"ZBL": 20.8, "Kr–C": 13.5, "Molière": 34.4}, "nuclear_stopping": {"N on W": {"energy_in_the_laboratory_eV": 323, "eV_Å²": {"r²SCAN": 70.4, "ZBL": 85.1}}, "W on N": {"energy_in_the_laboratory_eV": 4237, "eV_Å²": {"r²SCAN": 924.0, "ZBL": 1120.0}}}}, {"energy_eV": 1000, "area_Å²": {"r²SCAN": 0.856, "LDA": 0.852, "PBE0": 0.856, "ωB97M-V": 0.856, "Hartree–Fock": 0.858, "MP2": 0.854, "CCSD(T)": 0.855, "ZBL": 0.978, "Kr–C": 0.927, "Molière": 1.09}, "formulas'_errors_in_%_of_r²SCAN's_area": {"ZBL": 14.3, "Kr–C": 8.4, "Molière": 26.8}, "nuclear_stopping": {"N on W": {"energy_in_the_laboratory_eV": 1076, "eV_Å²": {"r²SCAN": 121.0, "ZBL": 138.0}}, "W on N": {"energy_in_the_laboratory_eV": 14125, "eV_Å²": {"r²SCAN": 1590.0, "ZBL": 1820.0}}}}, {"energy_eV": 3000, "area_Å²": {"r²SCAN": 0.409, "LDA": 0.408, "PBE0": 0.409, "ωB97M-V": 0.409, "Hartree–Fock": 0.41, "MP2": 0.409, "CCSD(T)": 0.409, "ZBL": 0.458, "Kr–C": 0.437, "Molière": 0.479}, "formulas'_errors_in_%_of_r²SCAN's_area": {"ZBL": 12.0, "Kr–C": 6.7, "Molière": 17.0}, "nuclear_stopping": {"N on W": {"energy_in_the_laboratory_eV": 3229, "eV_Å²": {"r²SCAN": 174.0, "ZBL": 195.0}}, "W on N": {"energy_in_the_laboratory_eV": 42375, "eV_Å²": {"r²SCAN": 2280.0, "ZBL": 2550.0}}}}]}, "electronic_states": {"about": "In r²SCAN. The screening is the energy as a share of the bare nuclei's repulsion. The spin is the excess of electrons with one spin over those with the other, or 2S. Where S² is well over S(S + 1), the determinant mixes several spin states, and its spin needn't be the true ground state's. Other methods' spins are given where their lowest configuration's differs. A dipole is positive if the second atom's end is. The next configuration's energy is over the lowest's, and is given only where one that was run lies within 1 eV. It has to differ in its numbers of σ, π, δ or φ electrons, or of doubly filled orbitals.", "values": [{"distance_Å": 0.2, "screening": 0.219, "electrons": "29 σ, 32 π, 16 δ, 4 φ", "spin": 1, "S²": 0.75, "highest_filled_level_eV": -3.13, "dipole_D": -1.05, "starts_tried": 5}, {"distance_Å": 0.25, "screening": 0.167, "electrons": "29 σ, 32 π, 16 δ, 4 φ", "spin": 1, "S²": 0.75, "highest_filled_level_eV": -3.12, "dipole_D": -1.45, "starts_tried": 6}, {"distance_Å": 0.3, "screening": 0.13, "electrons": "29 σ, 32 π, 16 δ, 4 φ", "spin": 1, "S²": 0.75, "highest_filled_level_eV": -3.14, "dipole_D": -2.01, "starts_tried": 6}, {"distance_Å": 0.35, "screening": 0.102, "electrons": "29 σ, 32 π, 16 δ, 4 φ", "spin": 1, "S²": 0.75, "highest_filled_level_eV": -3.33, "dipole_D": -2.2, "starts_tried": 6}, {"distance_Å": 0.4, "screening": 0.0804, "electrons": "29 σ, 32 π, 16 δ, 4 φ", "spin": 1, "S²": 0.75, "highest_filled_level_eV": -3.62, "dipole_D": -1.72, "starts_tried": 8}, {"distance_Å": 0.45, "screening": 0.0641, "electrons": "29 σ, 32 π, 16 δ, 4 φ", "spin": 1, "S²": 0.75, "highest_filled_level_eV": -3.78, "dipole_D": -1.36, "starts_tried": 9}, {"distance_Å": 0.5, "screening": 0.0517, "electrons": "29 σ, 32 π, 16 δ, 4 φ", "spin": 1, "S²": 0.75, "highest_filled_level_eV": -3.83, "dipole_D": -1.16, "starts_tried": 11}, {"distance_Å": 0.6, "screening": 0.0341, "electrons": "29 σ, 32 π, 16 δ, 4 φ", "spin": 1, "S²": 0.75, "highest_filled_level_eV": -3.86, "dipole_D": -0.73, "next_configuration_eV": 0.91, "starts_tried": 15}, {"distance_Å": 0.7, "screening": 0.0224, "electrons": "30 σ, 32 π, 15 δ, 4 φ", "spin": 1, "S²": 0.83, "highest_filled_level_eV": -3.69, "dipole_D": -0.05, "next_configuration_eV": 0.28, "starts_tried": 18}, {"distance_Å": 0.8, "screening": 0.0144, "electrons": "30 σ, 32 π, 15 δ, 4 φ", "spin": 1, "S²": 0.92, "highest_filled_level_eV": -2.76, "dipole_D": 0.61, "spin_in_other_methods": {"Hartree–Fock": 3}, "next_configuration_eV": 0.17, "starts_tried": 18}, {"distance_Å": 0.9, "screening": 0.009, "electrons": "31 σ, 32 π, 14 δ, 4 φ", "spin": 3, "S²": 3.76, "highest_filled_level_eV": -3.71, "dipole_D": -2.65, "next_configuration_eV": 0.68, "starts_tried": 20}, {"distance_Å": 1.0, "screening": 0.00541, "electrons": "31 σ, 32 π, 14 δ, 4 φ", "spin": 3, "S²": 3.76, "highest_filled_level_eV": -4.08, "dipole_D": -1.66, "starts_tried": 17}, {"distance_Å": 1.1, "screening": 0.00299, "electrons": "31 σ, 32 π, 14 δ, 4 φ", "spin": 3, "S²": 3.76, "highest_filled_level_eV": -4.43, "dipole_D": -0.49, "starts_tried": 17}, {"distance_Å": 1.2, "screening": 0.00133, "electrons": "31 σ, 32 π, 14 δ, 4 φ", "spin": 3, "S²": 3.76, "highest_filled_level_eV": -4.44, "dipole_D": 0.67, "starts_tried": 27}, {"distance_Å": 1.3, "screening": 0.000189, "electrons": "31 σ, 32 π, 14 δ, 4 φ", "spin": 3, "S²": 3.77, "highest_filled_level_eV": -4.56, "dipole_D": 1.72, "next_configuration_eV": 0.83, "starts_tried": 27}, {"distance_Å": 1.4, "screening": -0.000567, "electrons": "31 σ, 32 π, 14 δ, 4 φ", "spin": 3, "S²": 3.77, "highest_filled_level_eV": -4.73, "dipole_D": 2.61, "next_configuration_eV": 0.74, "starts_tried": 27}, {"distance_Å": 1.5, "screening": -0.00103, "electrons": "31 σ, 32 π, 14 δ, 4 φ", "spin": 3, "S²": 3.78, "highest_filled_level_eV": -4.93, "dipole_D": 3.33, "next_configuration_eV": 0.72, "starts_tried": 27}]}, "convergence_with_the_basis": [{"distance_Å": 0.3, "r²SCAN_eV": {"double_zeta": 3268.6, "triple_zeta": 3244.0, "quadruple_zeta": 3241.5}, "triple_over_quadruple_in_%": 0.1}, {"distance_Å": 0.7, "r²SCAN_eV": {"double_zeta": 243.8, "triple_zeta": 238.4, "quadruple_zeta": 237.6}, "triple_over_quadruple_in_%": 0.3}, {"distance_Å": 1.0, "r²SCAN_eV": {"double_zeta": 41.62, "triple_zeta": 40.34, "quadruple_zeta": 40.05}, "triple_over_quadruple_in_%": 0.7}, {"distance_Å": 1.3, "r²SCAN_eV": {"double_zeta": 1.38, "triple_zeta": 1.082, "quadruple_zeta": 1.012}, "triple_over_quadruple_in_%": 6.9}], "against_VASP": {"about": "How close VASP's PAW files can come. These are other runs than those above: r²SCAN without spin and with Fermi smearing of 0.3 eV, for the pair and its atoms, so that both codes treat spin and occupations alike. The values are free energies. VASP had its PBE-made files, a cubic box of 11 Å and the stated cutoff. Its error is against PySCF with all electrons, and includes those of its frozen cores, its overlapping spheres, its cutoff and its box, and that of PySCF's basis. The box's reached 3.5% in tests with Cs, at 3 eV. VASP's error is given as a percentage only where the all-electron repulsion is over 3 eV. A null is a run that didn't converge or finish, as VASP's may not where its spheres overlap far.", "values": [{"distance_Å": 0.8, "all_electrons_eV": 128.3, "VASP_eV": {"N and W at 400 eV": 90.44, "N and W_sv at 400 eV": 147.4, "N_h_GW and W_sv_GW at 900 eV": 127.4}, "error_in_%": {"N and W at 400 eV": -29.5, "N and W_sv at 400 eV": 14.9, "N_h_GW and W_sv_GW at 900 eV": -0.8}}, {"distance_Å": 0.9, "all_electrons_eV": 69.18, "VASP_eV": {"N and W at 400 eV": 54.84, "N and W_sv at 400 eV": 85.74, "N_h_GW and W_sv_GW at 900 eV": 70.9}, "error_in_%": {"N and W at 400 eV": -20.7, "N and W_sv at 400 eV": 23.9, "N_h_GW and W_sv_GW at 900 eV": 2.5}}, {"distance_Å": 1.0, "all_electrons_eV": 35.27, "VASP_eV": {"N and W at 400 eV": 31.1, "N and W_sv at 400 eV": 46.87, "N_h_GW and W_sv_GW at 900 eV": 36.97}, "error_in_%": {"N and W at 400 eV": -11.8, "N and W_sv at 400 eV": 32.9, "N_h_GW and W_sv_GW at 900 eV": 4.8}}, {"distance_Å": 1.1, "all_electrons_eV": 15.3, "VASP_eV": {"N and W at 400 eV": 15.23, "N and W_sv at 400 eV": 22.19, "N_h_GW and W_sv_GW at 900 eV": 16.37}, "error_in_%": {"N and W at 400 eV": -0.5, "N and W_sv at 400 eV": 45.0, "N_h_GW and W_sv_GW at 900 eV": 7.0}}, {"distance_Å": 1.2, "all_electrons_eV": 3.285, "VASP_eV": {"N and W at 400 eV": 4.44, "N and W_sv at 400 eV": 6.761, "N_h_GW and W_sv_GW at 900 eV": 3.832}, "error_in_%": {"N and W at 400 eV": 35.1, "N and W_sv at 400 eV": 105.8, "N_h_GW and W_sv_GW at 900 eV": 16.6}}, {"distance_Å": 1.3, "all_electrons_eV": -3.902, "VASP_eV": {"N and W at 400 eV": -2.811, "N and W_sv at 400 eV": -2.382, "N_h_GW and W_sv_GW at 900 eV": -3.639}}, {"distance_Å": 1.4, "all_electrons_eV": -8.003, "VASP_eV": {"N and W at 400 eV": -7.326, "N and W_sv at 400 eV": -7.383, "N_h_GW and W_sv_GW at 900 eV": -7.869}}, {"distance_Å": 1.5, "all_electrons_eV": -10.09, "VASP_eV": {"N and W at 400 eV": -9.73, "N and W_sv at 400 eV": -9.811, "N_h_GW and W_sv_GW at 900 eV": -10.01}}, {"distance_Å": 1.6, "all_electrons_eV": -10.86, "VASP_eV": {"N and W at 400 eV": -10.67, "N and W_sv at 400 eV": -10.71, "N_h_GW and W_sv_GW at 900 eV": -10.82}}, {"distance_Å": 1.8, "all_electrons_eV": -10.27, "VASP_eV": {"N and W at 400 eV": -10.17, "N and W_sv at 400 eV": -10.19, "N_h_GW and W_sv_GW at 900 eV": -10.24}}, {"distance_Å": 2.0, "all_electrons_eV": -8.497, "VASP_eV": {"N and W at 400 eV": -8.424, "N and W_sv at 400 eV": -8.456, "N_h_GW and W_sv_GW at 900 eV": -8.473}}]}, "notes_on_the_results": {"doubts": ["At 0.7 Å a coupled-cluster amplitude is over 0.25, so one determinant describes the pair poorly, and MP2 and CCSD(T) are less sure there."]}, "run_times": ["a free atom's levels in PySCF, in r²SCAN and then Hartree–Fock, to choose its frozen core, 2 runs (1 atoms): 2 to 18 s each on 16 vCPUs (AMD EPYC).", "all-electron runs of a free atom in PySCF: a search of its configurations in r²SCAN, and then LDA, PBE0, ωB97M-V, Hartree–Fock, MP2 and CCSD(T), 2 runs (1 atoms): 7 to 309 s each on 16 vCPUs (AMD EPYC).", "all-electron runs of the pair at each distance in PySCF: a search of its configurations in r²SCAN, and then LDA, PBE0, ωB97M-V, Hartree–Fock, MP2 and CCSD(T) (2 atoms): 3,134 s on 32 vCPUs (AMD EPYC).", "a search of the pair's configurations, in all-electron Hartree–Fock in PySCF (2 atoms): 582 s on 16 vCPUs (AMD EPYC).", "all-electron runs of a free atom in PySCF, from each high-spin filling of its s and d orbitals: r²SCAN, LDA, PBE0, ωB97M-V, Hartree–Fock, MP2 and CCSD(T) (1 atoms): 292 s on 16 vCPUs (Intel Xeon).", "all-electron r²SCAN single points without spin in PySCF, of the pair and its atoms (2 atoms): 157 s on 16 vCPUs (Intel Xeon)."]}